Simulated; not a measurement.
{"formula": "La3Mg4Rh4", "space_group": "Immm", "property": "relaxed structure and formation energy", "method": {"name": "r²SCAN", "program": "dft", "known_error": "On alloys and other crystals with few anions or none in our tests, it missed measured formation enthalpies by 0.05 eV per atom and volumes by 1.5% on average. Its competing phases and elements may have used any of our builds. Put on one zero, their energies agreed within 0.13 meV per atom in nine of ten, but about one magnetic run in fifty ended in another state."}, "notes": ["A learned potential took the relaxation's first steps, and DFT finished it. No distortion of lower symmetry was looked for, except any that an order of spins or orbitals brings, so the crystal may be unstable against one.", "The hull is built from a list of measured and predicted phases of these elements, in the same method. Most of those were relaxed by a learned potential and then loosely by DFT, which in a few left the potential's cell as it was.", "In our tests the cohesive energies of 22 transition metals missed by 0.4 eV per atom on average, and a compound carries its elements' errors in proportion.", "The states at the Fermi level are averaged over about 0.1 eV.", "A label such as La1 counts that element's sites, in the structure's order.", "The formation energy is relative to double hcp La, hcp Mg and fcc Rh.", "Our list of phases has no other structure of this formula, so none was compared."], "structure": {"cell": {"a": 4.04, "b": 8.011, "c": 14.675}, "sites": [["La", "2a", 0, 0, 0], ["La", "4j", 0.5, 0, 0.3852], ["Mg", "8l", 0, 0.3128, 0.324], ["Rh", "4h", 0, 0.199, 0.5], ["Rh", "4i", 0, 0, 0.2386]], "relaxed_in": "r²SCAN", "before_relaxation": {"source": "a calculated one from the Alexandria database", "space_group": "Immm", "cell": {"a": 4.031, "b": 8.049, "c": 14.807}, "sites": [["La", "2a", 0, 0, 0], ["La", "4j", 0.5, 0, 0.3853], ["Mg", "8l", 0, 0.3124, 0.3246], ["Rh", "4h", 0, 0.202, 0.5], ["Rh", "4i", 0, 0, 0.2386]]}}, "values": {"formation_energy_eV_per_atom": -0.56, "energy_above_hull_meV_per_atom": 43, "cohesive_energy_eV_per_atom": 4.23, "band_gap_eV": 0.0, "states_at_fermi_level_per_eV_per_atom": 0.42, "unenhanced_sommerfeld_coefficient_mJ_per_K2_per_mol_of_atoms": 0.98, "density_g_per_cm3": 6.47, "volume_Å3_per_atom": 21.59, "magnetic_order": "none", "dimensions_of_bonding": 3, "is_polar": false, "nearest_neighbours_Å": {"Mg–Rh": 2.68, "La–Rh": 2.95}, "neighbours": {"La1": "6 Rh (4 at 3.15 and 2 at 3.50 Å), 8 Mg at 3.60 Å and 2 La at 4.04 Å", "La2": "6 Rh (2 at 2.95 and 4 at 3.08 Å), 6 Mg (4 at 3.34 and 2 at 3.42 Å) and 1 La at 3.37 Å", "Mg": "4 Rh (2 at 2.68, 1 at 2.74 and 1 at 2.80 Å), 3 Mg (1 at 3.00 and 2 at 3.13 Å) and 5 La (2 at 3.34, 1 at 3.42 and 2 at 3.60 Å)", "Rh1": "2 Mg at 2.74 Å (141° apart), 6 La (4 at 3.08 and 2 at 3.15 Å) and 1 Rh at 3.19 Å", "Rh2": "6 Mg (4 at 2.68 and 2 at 2.80 Å) and 3 La (2 at 2.95 and 1 at 3.50 Å)"}, "lowest_mixture_of_other_formulas": [{"formula": "LaMgRh", "space_group": "Pnma", "share_of_atoms": 0.545, "formation_energy_eV_per_atom": -0.62, "structure_is_from": "the Materials Project"}, {"formula": "Mg2Rh", "space_group": "I4/mmm", "share_of_atoms": 0.273, "formation_energy_eV_per_atom": -0.429, "structure_is_from": "the Materials Project"}, {"formula": "LaRh", "space_group": "P6_3/mmc", "share_of_atoms": 0.182, "formation_energy_eV_per_atom": -0.812, "structure_is_from": "Alexandria"}], "energy_above_that_mixture_meV_per_atom": 43}, "notes_on_the_results": {"notes": ["No lower state came from starting with parallel or opposed spins."]}, "run_times": {"relaxation_and_ground_state": ["The learned potential PET-MAD, first guess at the structure, which DFT may not use (11 atoms): 16 s on 4 vCPUs (AMD EPYC).", "r²SCAN single point, 12 runs: from 10 s (11 atoms, 135 k-points, light settings) to 69 s (22 atoms, 72 k-points, spin-polarised, light settings) on 4 vCPUs, summing to 5.7 min.", "r²SCAN relaxation (11 atoms, 192 k-points, 6 steps): 40 s on 4 vCPUs (Intel Xeon 6975P-C).", "r²SCAN single point with band energies (11 atoms, 192 k-points, bands at 179 k-points): 39 s on 4 vCPUs (Intel Xeon 6975P-C).", "Together these used 29 vCPU-minutes."]}}